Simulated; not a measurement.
{"formula": "MnPd5Si", "space_group": "P4/mmm", "property": "magnetic ground state among collinear orders", "method": {"name": "r²SCAN", "program": "dft", "known_error": "On metals of V to Ni other than oxides and halides in our tests, it told rightly whether a magnet has a net moment or is an antiferromagnet in 82 of 96, made strong magnets' net moments 14% too large on average, and gave moments to 13 of 22 that have no magnetic order. Its competing phases and elements may have used any of our builds. Put on one zero, their energies agreed within 0.13 meV per atom in nine of ten, but about one magnetic run in fifty ended in another state."}, "notes": ["The moments are spins alone, and a site's is that within a sphere whose radius is about 0.4 of its atom's shortest bond.", "A label such as Pd1 counts that element's sites, in the structure's order.", "Plain r²SCAN's moments in the antiferromagnetic metals that we tested were about right where the measured ones are large, but 1 to 2 μB too high where those are about 2 μB or less. Plain r²SCAN also gives moments, small or large, to many metals that have no magnetic order."], "caution": "Some of these results are doubtful; see the notes after them.", "structure": {"cell": {"a": 3.931, "c": 6.806}, "sites": [["Mn", "1a", 0, 0, 0], ["Pd", "1c", 0.5, 0.5, 0], ["Pd", "4i", 0, 0.5, 0.2911], ["Si", "1d", 0.5, 0.5, 0.5]], "relaxed_in": "r²SCAN", "starting_structure": "a calculated one from the Alexandria database"}, "values": {"magnetic_order": "antiferromagnetic", "kind_of_order_is_decided_in_this_method": false, "net_moment_μB_per_formula_unit": 0.0, "site_moments_μB": {"Mn": [4.19, -4.19], "Pd1": [0.11, -0.11], "Pd2": [0.03, -0.03], "Si": [0.04, -0.04, 0.0]}, "list_of_orders": [{"order": "parallel spins", "energy_meV_per_magnetic_atom": 0}, {"order": "the ground state's order (spins opposed in none of the Mn–Mn pairs at 3.93 Å and half at 6.83 Å)", "energy_meV_per_magnetic_atom": 5.1}, {"order": "spins opposed in none of the Mn–Mn pairs at 3.93 Å and all at 6.83 Å", "energy_meV_per_magnetic_atom": 22}, {"order": "spins opposed in half of the Mn–Mn pairs at 3.93 Å and none at 6.83 Å", "energy_meV_per_magnetic_atom": 45}, {"order": "spins opposed in all of the Mn–Mn pairs at 3.93 Å and all at 6.83 Å", "energy_meV_per_magnetic_atom": 59}]}, "ground_state": {"method": "r²SCAN", "program": "dft", "energy_above_hull_meV_per_atom": 3}, "notes_on_the_results": {"notes": ["By their coarse meshes of k-points, the list's energies can be several meV off.", "The magnetic order is undecided, since the lowest states are too close to rank with confidence. One of them has a net moment of 4.2 μB per formula unit, and the values are for another. Spins are parallel out to 5.56 Å, and opposed in half of the Mn–Mn pairs at 6.81 Å and in 1/3 at 7.86 Å. The spins form (001) layers 6.8 Å apart, two up and two down.", "This is the lowest state found from seven collinear starts. The list's distances and energies, per Mn, are from rougher runs with fewer k-points, on the structure relaxed from parallel spins. With the two compared states relaxed and with the full k-points, this state lies 1.7 meV per Mn below parallel spins. The list leaves out further states, from +60 up."]}}